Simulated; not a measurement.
{"formula": "AgPuF6", "space_group": "P-31c", "property": "refractive index and optical absorption", "method": {"name": "r²SCAN by independent particles, moved to HSE06's gap, without excitons, local fields, phonons or spin–orbit coupling", "program": "dft", "known_error": "We have no test on magnets, and in our tests on 54 other crystals with direct gaps over 1.2 eV, it missed the refractive index measured below the gap by 3% on average."}, "notes": ["Spin–orbit coupling, which is left out, splits a partly filled f shell, and may change the gap and this spectrum markedly.", "The onsets share the error of HSE06's gap. We have no test on such magnets, and in our tests on four magnetic dioxides of actinides HSE06 missed the measured gap by 0.3 eV on average.", "Coordinates of k are in the reciprocal axes of the conventional cell.", "The remaining notes are on the crystal's structure and ground state.", "A partly filled 5f shell has several states in r²SCAN, and a calculation can end in one that is up to 0.1 eV per atom above the lowest, with another gap and another ranking of the magnetic orders.", "r²SCAN puts the filled 5f levels of plutonium too high and the empty ones too low, so the real gap may be much wider than r²SCAN's, as it was by 1.5 to 2 eV in our tests of three dioxides.", "r²SCAN can choose the wrong magnetic order, or give one to a crystal that really has none."], "caution": "Some of these results are doubtful; see the notes after them.", "values": {"refractive_index_at_long_wavelengths": 1.95, "electronic_permittivity": 3.78, "refractive_index_at_589_nm": 2.84, "refractive_index_at_589_nm_by_polarisation": {"across c": 2.63, "along c": 3.23}, "birefringence_at_long_wavelengths": 0.167, "birefringence_at_589_nm": 0.599, "abbe_number": null, "onset_of_direct_absorption_at_1_per_μm_eV": 2.16, "onset_above_band_gap_eV": 0.49, "onset_of_direct_absorption_at_10_per_μm_eV": 2.21, "direct_absorption_at_589_nm_per_μm": 0.009, "efficiency_of_an_ideal_solar_cell_0.5_μm_thick_by_direct_absorption_percent": 16.0}, "structure": {"cell": {"a": 5.504, "c": 11.02}, "sites": [["Ag", "2c", "1/3", "2/3", 0.25], ["Pu", "2b", 0, 0, 0], ["F", "12i", 0.0334, 0.3203, 0.1115]], "relaxed_in": "r²SCAN", "starting_structure": "a calculated one from the Alexandria database"}, "ground_state": {"method": "r²SCAN", "program": "dft", "energy_above_hull_meV_per_atom": 57, "magnetic_order": "ferromagnetic", "kind_of_order_is_decided_in_this_method": false}, "notes_on_the_results": {"notes": ["Every transition is moved up by 1.09 eV, which makes the least direct gap 1.68 eV, as in HSE06. That is also its band gap.", "The transition across r²SCAN's least direct gap, at a point near k = (0.65, −0.33, 0.35), is forbidden or nearly so: its Kane energy 2|p|²/m is under 0.01 eV. No transition at that point up to 3.0 eV higher has a mean Kane energy of 1 eV.", "Direct absorption that is under 1 per μm, but can still matter in a thick piece, begins at the least direct gap of 1.68 eV.", "The polarisations' onsets lie close together: their spread, from where one reaches 1 per μm to where all do, is 0.02 eV.", "Up to 9 eV, the mean ε₂, smoothed by 0.1 eV, has 7 peaks, of which the lowest in energy and the most prominent are 11 at 2.4 eV, 3.5 at 3.7 eV, 2.2 at 6.8 eV and 2.1 at 7.8 eV.", "Light of 589 nm lies above the direct gap, so the index there is the real part of a complex one, which we haven't tested and which can change fast with the wavelength. The mean index doesn't rise from 656 nm to 486, where it is 2.39 and 1.58, so it has no Abbe number.", "Sunlight (AM1.5G) offers 23.2 mA/cm² above the band gap of 1.68 eV, of which a film 500 nm thick on a mirror, with no reflection at its front, absorbs 12.8. With only the radiative loss of a perfect absorber with that gap, a film's efficiency would be 16.0%. That is as uncertain as the absorption near the edge.", "The shift exceeds the gap that it corrects, so the strength of the absorption near the edge is uncertain. Where that absorption is strong, the index is uncertain too, even at long wavelengths. In a magnet one shift for all transitions is crude, and those within an ion's own shell, which colour many such crystals, are missing. With Pu, spin–orbit coupling could lower the edge by anything from almost nothing to about 1.2 eV, and no value from this spectrum is corrected for that. If p, d or f levels of Pu form a band edge, spin–orbit coupling mixes them, which can brighten a weak or forbidden transition, though not one that parity forbids. r²SCAN misplaces the f levels of Pu, so the transitions from or to them are unreliable.", "The remaining notes are on the crystal's structure and ground state.", "Another structure of this formula, one built by analogy with a form of AgUF₆, in space group P4_2/mcm, lies 9 meV per atom below the crystal.", "The ground state's moments on plutonium are the spins alone, without the orbital moments that spin–orbit coupling brings. The real moments on plutonium, and their order, may be quite different, or they may vanish.", "The magnetic order is undecided, since the lowest states are too close to rank with confidence."]}, "run_times": {"this_property": ["HSE06 single point with band energies, 2 runs (16 atoms, 32 k-points, bands at 2 k-points, spin-polarised): 8.1 to 9.8 min each on 16 vCPUs (Intel Xeon).", "PBEsol+U single point, 3 runs (16 atoms, 12 k-points, spin-polarised): 19 to 81 s each on 4 vCPUs (Intel Xeon), summing to 2.0 min.", "PBEsol+U search for the lowest filling of the orbitals (16 atoms, 12 k-points, spin-polarised, light settings): 10 min on 4 vCPUs (Intel Xeon).", "r²SCAN single point with independent-particle optics, 2 runs (16 atoms, 196 k-points, spin-polarised): 44 s (1 k-point for the optics, 47 empty bands) and 9.4 min (82 empty bands, k·p interpolation between the k-points) on 16 vCPUs (Intel Xeon).", "Together these used 8.3 vCPU-hours."]}}